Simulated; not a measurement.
{"formula": "CsY(SeO3)2", "space_group": "Pa-3", "property": "relaxed structure and formation energy", "method": {"name": "r²SCAN", "program": "dft", "known_error": "On oxides and halides in our tests, it missed measured formation enthalpies by 0.07 eV per atom and volumes by 1% on average. Its competing phases and elements may have used any of our builds. Put on one zero, their energies agreed within 0.13 meV per atom in nine of ten, but about one magnetic run in fifty ended in another state."}, "notes": ["A learned potential took the relaxation's first steps, and DFT finished it. No distortion of lower symmetry was looked for, except any that an order of spins or orbitals brings, so the crystal may be unstable against one.", "The hull is built from a list of measured and predicted phases of these elements, in the same method. Most of those were relaxed by a learned potential and then loosely by DFT, which in a few left the potential's cell as it was.", "In our tests the cohesive energies of 22 transition metals missed by 0.4 eV per atom on average, and a compound carries its elements' errors in proportion.", "The formation energy is relative to bcc Cs, hcp Y (ferromagnetic in r²SCAN, unlike the real metal; the moments lower that metal by about 40 meV per Y atom), trigonal Se and O₂ molecules.", "Our list of phases has no other structure of this formula, so none was compared.", "The gap in r²SCAN is typically 20 to 30% too narrow, by our tests."], "values": {"formation_energy_eV_per_atom": -1.933, "energy_above_hull_meV_per_atom": 0, "cohesive_energy_eV_per_atom": 4.62, "band_gap_eV": 4.61, "gap_is_direct": true, "least_direct_gap_eV": 4.61, "density_g_per_cm3": 4.55, "volume_Å3_per_atom": 17.37, "magnetic_order": "none", "dimensions_of_bonding": 3, "is_polar": false, "nearest_neighbours_Å": {"Se–O": 1.7, "Y–O": 2.26, "Cs–O": 3.26}, "neighbours": {"Cs": "12 O (6 at 3.26 and 6 at 3.47 Å)", "Y": "6 O at 2.26 Å [YO₆ octahedron]", "Se": "3 O at 1.70 Å [SeO₃ trigonal pyramid]", "O": "1 Se at 1.70 Å, 1 Y at 2.26 Å and 2 Cs at 3.26 and 3.47 Å"}, "shortest_distances_of_other_pairs_Å": {"Cs–Se": 3.65}, "lowest_mixture_of_other_formulas": [{"formula": "Y2(SeO3)3", "space_group": "P-1", "share_of_atoms": 0.7, "formation_energy_eV_per_atom": -2.039, "structure_is_by_analogy": true}, {"formula": "Cs2SeO3", "space_group": "Pnma", "share_of_atoms": 0.3, "formation_energy_eV_per_atom": -1.587, "structure_is_by_analogy": true}], "energy_above_that_mixture_meV_per_atom": -30}, "measured": ["Measured at 298 K: a = 8.811 Å (Bang et al., Inorganic Chemistry, 2014; COD 4338195). The relaxed volume is 1.6% larger. In the measured cell, the relaxed fractional coordinates put every atom within 0.01 Å of its measured place.", "Measured: volume 17.10 Å³/atom (298 K, diffraction)."], "structure": {"cell": {"a": 8.857}, "sites": [["Cs", "4a", 0, 0, 0], ["Y", "4b", 0.5, 0.5, 0.5], ["Se", "8c", 0.2379, 0.2379, 0.2379], ["O", "24d", 0.0821, 0.1796, 0.6614]], "relaxed_in": "r²SCAN", "before_relaxation": {"source": "a measured one from the Crystallography Open Database", "space_group": "Pa-3", "cell": {"a": 8.811}, "sites": [["Cs", "4a", 0, 0, 0], ["Y", "4b", 0.5, 0.5, 0.5], ["Se", "8c", 0.2375, 0.2375, 0.2375], ["O", "24d", 0.0819, 0.1801, 0.6614]]}}, "notes_on_the_results": {"notes": ["Through its 6 O, Y shares corners with 6 Se. Through its 3 O, Se shares corners with 3 Y. That count leaves out Cs.", "The relaxed crystal is itself among the listed phases, one from the Materials Project, and the Materials Project or the COD lists a sample in its space group.", "No moments survive from a start with parallel spins.", "The band gap is direct, at Γ."]}, "run_times": {"relaxation_and_ground_state": ["The learned potential PET-MAD, first guess at the structure, which DFT may not use (40 atoms): 12 s on 4 vCPUs (Intel Xeon).", "r²SCAN single point, 2 runs (40 atoms): 16 s (54 k-points) and 36 s (3×3×3 k-mesh, spin-polarised) on 4 vCPUs.", "r²SCAN relaxation (40 atoms, 3×3×3 k-mesh, 4 steps): 15 s on 4 vCPUs (AMD EPYC 9R45).", "r²SCAN single point with band energies (40 atoms, 3×3×3 k-mesh, bands at 31 k-points): 19 s on 16 vCPUs (AMD EPYC).", "r²SCAN single point with band energies (40 atoms, 3×3×3 k-mesh, bands at 3 k-points): 18 s on 4 vCPUs (Intel Xeon 6975P-C).", "Together these used 12 vCPU-minutes."]}}